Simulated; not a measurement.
{"material": "TiAl(101) on BeAl₂O₄(100) (olivine structure)", "family": "metal films on oxides and halides", "design": {"metal": "TiAl(101)", "substrate": "BeAl2O4(100)"}, "interface": "TiAl(101) on BeAl₂O₄(100) (olivine structure)", "metal_structure": "L1₀", "model": "A clean film on a clean face, at 0 K. It is strained to a common cell with at least six of its atoms to a layer, and never to a smaller one or a multiple of that, even where the two lattices match, so it usually meets the face at many different sites. The work of adhesion is the work to part them, or twice the metal's surface energy if that is less. The contact angle follows from it by the Young–Dupré equation.", "method": "r²SCAN+rVV10 with PAW at 450 eV, in the DFT code. The learned potential PET-MAD searched for the face's reconstruction and the film's placing, and DFT relaxed the lowest that it found, with the ceramic's lower half held and the film's outer layers rigid. There is no dipole correction. Each material's crystal and surface energy, and an insulator's band edges, were calculated once beforehand, and aren't among this design's timed runs.", "check_against_measurements": {"summary": "The work of adhesion was compared with published wetting, mostly read at second hand (Harding 1970, Ogino 1973, Li 1992, Gladkikh 2015, and others). Nearly all is of liquid drops, whose works were divided by 0.78, the median ratio of the liquids' measured tensions to the calculated surface energies. On 46 pairs, changes were 0.73 J/m² off, against 0.84 for predicting none, but changes of substrate alone were no better than predicting none, and Fe, Co and Ni on silica came out about 1 J/m² too low. So the least change is supported only for a change of metal. A single contact angle, fitted to all pairs, does better, at 0.60. Pairs that reacted in the laboratory were left out, though some are allowed here, such as Ti on MgO. The angle was not scored, and the height and the barrier are unchecked. Three pairs that were found later, on Y₂O₃ and BaTiO₃, were missed by 0.4 to 0.6 J/m², and leave those figures nearly as they are. Only 16 of the listed crystals were compared, so the rest are unchecked, as are films of Sb, Bi and compounds.", "properties": {"work of adhesion": {"bar": "missed, with an error in a change of 0.73 J/m² where at most 0.45 was allowed, and 73% of signs right where 80% were needed", "least_change_taken_as_resolved": "0.8 J/m²"}}, "failed": {"a work of adhesion's change between two substrates": "an error in a change of 0.68 J/m², against a bar of 0.45 and 0.60 for predicting no change"}}, "warnings": ["The film is perfectly ordered, and none of its elements is let gather at a face. Its contact angle is only formal."], "caution": "Some of these results are doubtful; see the notes after them.", "work_of_adhesion_J_per_m2": 1.72, "work_to_part_J_per_m2": 1.72, "work_to_part_before_sides_relax_J_per_m2": 2.97, "work_to_part_by_PET_MAD_J_per_m2": 1.48, "given_back_as_sides_relax_J_per_m2": {"film": 0.59, "ceramic": 0.66}, "contact_angle_degrees": 99, "metal_surface_energy_J_per_m2": 2.05, "ceramic_surface_energy_mean_of_both_faces_J_per_m2": 2.44, "first_layer_above_highest_ceramic_atom_angstrom": 2.05, "first_layer_to_nearest_ceramic_atom": {"Al–Al": {"least_angstrom": 2.55, "mean_angstrom": 2.92, "film_atoms": 7, "film_atoms_near_the_least": 5, "near_means_within_angstrom": 0.35}, "Al–O": {"least_angstrom": 2.67, "mean_angstrom": 3.02, "film_atoms": 7, "film_atoms_near_the_least": 4, "near_means_within_angstrom": 0.35}, "Al–Be": {"least_angstrom": 3.45, "mean_angstrom": 3.81, "film_atoms": 7, "film_atoms_near_the_least": 4, "near_means_within_angstrom": 0.35}, "Ti–Al": {"least_angstrom": 2.61, "mean_angstrom": 2.86, "film_atoms": 7, "film_atoms_near_the_least": 5, "near_means_within_angstrom": 0.35}, "Ti–O": {"least_angstrom": 1.95, "mean_angstrom": 2.62, "film_atoms": 7, "film_atoms_near_the_least": 3, "near_means_within_angstrom": 0.35}, "Ti–Be": {"least_angstrom": 2.84, "mean_angstrom": 3.52, "film_atoms": 7, "film_atoms_near_the_least": 2, "near_means_within_angstrom": 0.35}}, "in_the_top_angstrom_of_a_cell_of_the_bare_face": "4 O, 1 Al and 1 Be", "area_angstrom2": 96.5, "film_principal_strains": [0.0581, -0.0587], "angle_as_laid_between_film_shortest_in_plane_bond_and_face_shortest_repeat_degrees": 31.7, "k_mesh": [5, 2, 1], "electron_barrier_with_HSE06_edges_eV": 4.54, "ceramic_HSE06_gap_on_its_mesh_eV": 8.39, "barrier_range_over_the_middle_atoms_eV": 0.79, "barrier_definition": "The bulk's HSE06 conduction edge, lined up on the electrostatic potential at the slab's middle atoms, less the slab's r²SCAN+rVV10 Fermi level. The range is the span of those atoms' line-ups. That span is between single sites of a thin, relaxed slab, and isn't the mean's error. In 173 test designs the innermost atoms alone moved the mean by at most about 0.25 eV.", "bulk_HSE06_and_r2SCAN_edges_seconds_on_16_CPUs": 66, "crystals": ["BeAl₂O₄ is indexed in Pnma, with a = 9.386 Å, b = 5.464 Å, c = 4.415 Å, as DFT relaxed it. It started from the Crystallography Open Database's entry 9005861, which PET-MAD relaxed first.", "TiAl is indexed in P4/mmm, with a = 2.806 Å, c = 4.057 Å, as DFT relaxed it. It started from the Materials Project's entry mp-1953, which PET-MAD relaxed first."], "structure_relaxed_by_PET_MAD": {"cell_angstrom": [[-5.464, 0.0, 0.0], [0.0, -17.662, 0.0], [0.0, 0.0, 28.278]], "elements": ["Al", "Al", "Al", "Al", "O", "O", "O", "O", "O", "O", "O", "O", "Be", "Be", "Be", "Be", "O", "O", "O", "O", "O", "O", "O", "O", "Al", "Al", "Al", "Al", "Al", "Al", "Al", "Al", "O", "O", "O", "O", "O", "O", "O", "O", "Be", "Be", "Be", "Be", "O", "O", "O", "O", "O", "O", "O", "O", "Al", "Al", "Al", "Al", "Al", "Al", "Al", "Al", "O", "O", "O", "O", "O", "O", "O", "O", "Be", "Be", "Be", "Be", "O", "O", "O", "O", "O", "O", "O", "O", "Al", "Al", "Al", "Al", "Al", "Al", "Al", "Al", "O", "O", "O", "O", "O", "O", "O", "O", "Be", "Be", "Be", "Be", "O", "O", "O", "O", "O", "O", "O", "O", "Al", "Al", "Al", "Al", "Ti", "Ti", "Ti", "Ti", "Ti", "Ti", "Ti", "Al", "Al", "Al", "Al", "Al", "Al", "Al", "Ti", "Ti", "Ti", "Ti", "Ti", "Ti", "Ti", "Al", "Al", "Al", "Al", "Al", "Al", "Al", "Ti", "Ti", "Ti", "Ti", "Ti", "Ti", "Ti", "Al", "Al", "Al", "Al", "Al", "Al", "Al", "Ti", "Ti", "Ti", "Ti", "Ti", "Ti", "Ti", "Al", "Al", "Al", "Al", "Al", "Al", "Al"], "positions_angstrom": [[-4.1, -9.101, 5.519], [-4.1, -4.686, 5.519], [-4.1, -0.27, 5.519], [-4.1, -13.517, 5.519], [-0.084, -9.916, 5.5], [-0.084, -5.501, 5.5], [-0.084, -1.085, 5.5], [-0.084, -14.332, 5.5], [-2.651, -9.916, 5.5], [-2.651, -5.5, 5.5], [-2.651, -1.085, 5.5], [-2.651, -14.331, 5.5], [-1.367, -9.162, 6.069], [-1.367, -4.747, 6.069], [-1.367, -0.331, 6.069], [-1.367, -13.578, 6.069], [-1.367, -12.077, 6.333], [-1.367, -7.661, 6.333], [-1.367, -3.246, 6.333], [-1.367, -16.492, 6.333], [-4.099, -12.097, 6.449], [-4.099, -7.681, 6.449], [-4.099, -3.266, 6.449], [-4.099, -16.512, 6.449], [-0.07, -11.068, 7.04], [-0.07, -6.652, 7.04], [-0.07, -2.237, 7.04], [-0.07, -15.483, 7.04], [-2.664, -11.068, 7.04], [-2.664, -6.652, 7.04], [-2.664, -2.237, 7.04], [-2.664, -15.483, 7.04], [-1.367, -9.924, 7.7], [-1.367, -5.509, 7.7], [-1.367, -1.093, 7.7], [-1.367, -14.34, 7.7], [-4.099, -10.069, 7.851], [-4.099, -5.653, 7.851], [-4.099, -1.238, 7.851], [-4.099, -14.484, 7.851], [-4.099, -12.945, 8.078], [-4.099, -8.529, 8.078], [-4.099, -4.114, 8.078], [-4.099, -17.36, 8.078], [-5.369, -12.158, 8.639], [-5.369, -7.742, 8.639], [-5.369, -3.327, 8.639], [-5.369, -16.573, 8.639], [-2.829, -12.158, 8.64], [-2.829, -7.742, 8.64], [-2.829, -3.327, 8.64], [-2.829, -16.573, 8.64], [-1.366, -13.223, 9.202], [-1.366, -8.807, 9.202], [-1.366, -4.392, 9.202], [-1.366, -17.638, 9.202], [-4.084, -11.007, 9.64], [-4.096, -6.594, 9.642], [-4.099, -2.194, 9.634], [-4.107, -15.404, 9.622], [-0.074, -9.967, 10.221], [-0.075, -5.521, 10.223], [-0.096, -1.128, 10.232], [-0.089, -14.367, 10.211], [-2.638, -9.951, 10.222], [-2.636, -5.539, 10.224], [-2.677, -1.112, 10.232], [-2.649, -14.375, 10.206], [-1.362, -10.744, 10.832], [-1.347, -6.324, 10.844], [-1.391, -1.914, 10.84], [-1.371, -15.138, 10.829], [-1.362, -12.303, 10.954], [-1.344, -7.882, 10.948], [-1.37, -3.456, 10.956], [-1.388, -16.697, 10.942], [-4.06, -12.1, 11.176], [-4.112, -7.696, 11.167], [-4.054, -3.229, 11.204], [-4.158, -16.53, 11.169], [-5.414, -13.252, 11.795], [-5.408, -8.867, 11.776], [-5.413, -4.408, 11.812], [-5.481, 0.004, 11.744], [-2.759, -13.262, 11.785], [-2.754, -8.83, 11.808], [-2.754, -4.434, 11.799], [-2.797, 0.019, 11.755], [-1.352, -9.923, 12.368], [-1.344, -5.492, 12.386], [-1.405, -1.053, 12.351], [-1.37, -14.368, 12.359], [-4.079, -9.832, 12.595], [-4.08, -5.387, 12.552], [-4.165, -0.928, 12.695], [-4.081, -14.232, 12.526], [-4.079, -11.369, 12.713], [-4.057, -6.912, 12.673], [-4.099, -2.524, 12.755], [-4.142, -15.721, 12.698], [-5.392, -12.109, 13.292], [-5.392, -7.676, 13.385], [-5.427, -3.207, 13.272], [-5.428, -16.446, 13.457], [-2.751, -12.087, 13.442], [-2.767, -7.647, 13.266], [-2.796, -3.149, 13.486], [-2.867, -16.55, 13.298], [-1.3, -11.108, 13.648], [-1.398, -6.659, 13.698], [-1.318, -2.203, 13.664], [-1.497, -15.488, 13.706], [-3.416, -10.532, 15.751], [-5.08, -7.968, 15.342], [-2.014, -13.039, 15.737], [-4.228, -17.81, 14.669], [-5.648, -15.656, 15.989], [-2.742, -20.589, 15.746], [-1.1, -23.129, 16.149], [-2.343, -7.932, 15.936], [-3.822, -23.186, 15.821], [-6.145, -10.464, 16.034], [-2.95, -15.665, 15.965], [-4.744, -13.063, 15.754], [-1.51, -18.094, 15.858], [-5.435, -20.584, 15.835], [-6.359, -8.85, 18.148], [-2.394, -23.995, 18.28], [-4.73, -11.429, 18.133], [-1.56, -16.45, 18.253], [-3.233, -13.968, 18.126], [-5.506, -18.93, 18.084], [-4.032, -21.526, 18.098], [-3.633, -8.89, 18.097], [-5.096, -24.119, 18.138], [-2.031, -11.43, 18.119], [-4.304, -16.517, 18.165], [-5.98, -13.887, 18.118], [-2.782, -18.99, 18.107], [-1.315, -21.374, 18.17], [-2.189, -9.766, 20.47], [-3.75, -24.905, 20.47], [-6.092, -12.289, 20.47], [-2.97, -17.336, 20.47], [-4.531, -14.813, 20.47], [-1.409, -19.859, 20.47], [-5.311, -22.382, 20.47], [-4.921, -9.766, 20.47], [-6.482, -24.905, 20.47], [-3.36, -12.289, 20.47], [-5.702, -17.336, 20.47], [-1.799, -14.812, 20.47], [-4.14, -19.859, 20.47], [-2.579, -22.382, 20.47], [-3.452, -10.583, 22.778], [-5.013, -8.06, 22.778], [-1.891, -13.106, 22.778], [-4.233, -18.152, 22.778], [-5.794, -15.629, 22.778], [-2.672, -20.675, 22.778], [-6.574, -23.198, 22.778], [-2.281, -8.06, 22.778], [-3.842, -23.198, 22.778], [-6.184, -10.583, 22.778], [-3.062, -15.629, 22.778], [-4.623, -13.106, 22.778], [-1.501, -18.152, 22.778], [-5.404, -20.675, 22.778]]}, "structure_relaxed_by_DFT": {"cell_angstrom": [[-5.464, 0.0, 0.0], [0.0, -17.662, 0.0], [0.0, 0.0, 28.278]], "elements": ["Al", "Al", "Al", "Al", "O", "O", "O", "O", "O", "O", "O", "O", "Be", "Be", "Be", "Be", "O", "O", "O", "O", "O", "O", "O", "O", "Al", "Al", "Al", "Al", "Al", "Al", "Al", "Al", "O", "O", "O", "O", "O", "O", "O", "O", "Be", "Be", "Be", "Be", "O", "O", "O", "O", "O", "O", "O", "O", "Al", "Al", "Al", "Al", "Al", "Al", "Al", "Al", "O", "O", "O", "O", "O", "O", "O", "O", "Be", "Be", "Be", "Be", "O", "O", "O", "O", "O", "O", "O", "O", "Al", "Al", "Al", "Al", "Al", "Al", "Al", "Al", "O", "O", "O", "O", "O", "O", "O", "O", "Be", "Be", "Be", "Be", "O", "O", "O", "O", "O", "O", "O", "O", "Al", "Al", "Al", "Al", "Ti", "Ti", "Ti", "Ti", "Ti", "Ti", "Ti", "Al", "Al", "Al", "Al", "Al", "Al", "Al", "Ti", "Ti", "Ti", "Ti", "Ti", "Ti", "Ti", "Al", "Al", "Al", "Al", "Al", "Al", "Al", "Ti", "Ti", "Ti", "Ti", "Ti", "Ti", "Ti", "Al", "Al", "Al", "Al", "Al", "Al", "Al", "Ti", "Ti", "Ti", "Ti", "Ti", "Ti", "Ti", "Al", "Al", "Al", "Al", "Al", "Al", "Al"], "positions_angstrom": [[-4.1, -9.101, 5.519], [-4.1, -4.686, 5.519], [-4.1, -0.27, 5.519], [-4.1, -13.517, 5.519], [-0.084, -9.916, 5.5], [-0.084, -5.501, 5.5], [-0.084, -1.085, 5.5], [-0.084, -14.332, 5.5], [-2.651, -9.916, 5.5], [-2.651, -5.5, 5.5], [-2.651, -1.085, 5.5], [-2.651, -14.331, 5.5], [-1.367, -9.162, 6.069], [-1.367, -4.747, 6.069], [-1.367, -0.331, 6.069], [-1.367, -13.578, 6.069], [-1.367, -12.077, 6.333], [-1.367, -7.661, 6.333], [-1.367, -3.246, 6.333], [-1.367, -16.492, 6.333], [-4.099, -12.097, 6.449], [-4.099, -7.681, 6.449], [-4.099, -3.266, 6.449], [-4.099, -16.512, 6.449], [-0.07, -11.068, 7.04], [-0.07, -6.652, 7.04], [-0.07, -2.237, 7.04], [-0.07, -15.483, 7.04], [-2.664, -11.068, 7.04], [-2.664, -6.652, 7.04], [-2.664, -2.237, 7.04], [-2.664, -15.483, 7.04], [-1.367, -9.924, 7.7], [-1.367, -5.509, 7.7], [-1.367, -1.093, 7.7], [-1.367, -14.34, 7.7], [-4.099, -10.069, 7.851], [-4.099, -5.653, 7.851], [-4.099, -1.238, 7.851], [-4.099, -14.484, 7.851], [-4.099, -12.945, 8.078], [-4.099, -8.529, 8.078], [-4.099, -4.114, 8.078], [-4.099, -17.36, 8.078], [-5.369, -12.158, 8.639], [-5.369, -7.742, 8.639], [-5.369, -3.327, 8.639], [-5.369, -16.573, 8.639], [-2.829, -12.158, 8.64], [-2.829, -7.742, 8.64], [-2.829, -3.327, 8.64], [-2.829, -16.573, 8.64], [-1.366, -13.223, 9.202], [-1.366, -8.807, 9.202], [-1.366, -4.392, 9.202], [-1.366, -17.638, 9.202], [-4.085, -11.008, 9.644], [-4.101, -6.588, 9.644], [-4.097, -2.192, 9.635], [-4.104, -15.403, 9.627], [-0.079, -9.968, 10.21], [-0.086, -5.52, 10.211], [-0.087, -1.123, 10.224], [-0.086, -14.364, 10.205], [-2.641, -9.949, 10.21], [-2.64, -5.537, 10.214], [-2.665, -1.11, 10.221], [-2.644, -14.373, 10.199], [-1.368, -10.742, 10.829], [-1.358, -6.321, 10.842], [-1.378, -1.911, 10.837], [-1.366, -15.135, 10.827], [-1.363, -12.301, 10.94], [-1.351, -7.881, 10.932], [-1.374, -3.454, 10.938], [-1.38, -16.694, 10.93], [-4.053, -12.098, 11.165], [-4.125, -7.697, 11.15], [-4.055, -3.228, 11.18], [-4.144, -16.527, 11.152], [-5.413, -13.244, 11.791], [-5.419, -8.868, 11.763], [-5.421, -4.403, 11.799], [-5.47, 0.009, 11.742], [-2.756, -13.256, 11.786], [-2.762, -8.828, 11.799], [-2.76, -4.423, 11.801], [-2.783, 0.015, 11.742], [-1.362, -9.924, 12.357], [-1.355, -5.488, 12.386], [-1.391, -1.055, 12.348], [-1.368, -14.365, 12.357], [-4.087, -9.826, 12.574], [-4.091, -5.385, 12.514], [-4.141, -0.924, 12.666], [-4.079, -14.232, 12.505], [-4.083, -11.361, 12.711], [-4.071, -6.902, 12.64], [-4.107, -2.522, 12.729], [-4.128, -15.72, 12.661], [-5.395, -12.093, 13.252], [-5.431, -7.666, 13.356], [-5.43, -3.197, 13.22], [-5.412, -16.447, 13.412], [-2.747, -12.092, 13.436], [-2.788, -7.638, 13.229], [-2.81, -3.161, 13.447], [-2.846, -16.54, 13.272], [-1.299, -11.113, 13.637], [-1.443, -6.648, 13.714], [-1.33, -2.237, 13.648], [-1.47, -15.495, 13.701], [-3.394, -10.494, 15.79], [-5.012, -8.011, 15.233], [-2.033, -13.04, 15.751], [-4.163, -17.771, 14.621], [-5.597, -15.694, 15.99], [-2.734, -20.647, 15.722], [-1.07, -23.138, 16.19], [-2.3, -7.93, 16.008], [-3.774, -23.244, 15.887], [-6.136, -10.468, 16.022], [-2.91, -15.699, 15.998], [-4.773, -13.07, 15.79], [-1.444, -18.139, 15.862], [-5.462, -20.588, 15.879], [-6.348, -8.869, 18.16], [-2.37, -23.997, 18.313], [-4.745, -11.436, 18.138], [-1.556, -16.467, 18.27], [-3.256, -13.964, 18.137], [-5.498, -18.948, 18.137], [-4.025, -21.538, 18.125], [-3.611, -8.895, 18.116], [-5.078, -24.13, 18.155], [-2.03, -11.429, 18.124], [-4.3, -16.518, 18.186], [-5.984, -13.901, 18.118], [-2.768, -19.014, 18.101], [-1.308, -21.38, 18.188], [-2.201, -9.784, 20.464], [-3.763, -24.923, 20.464], [-6.104, -12.308, 20.464], [-2.982, -17.354, 20.464], [-4.543, -14.831, 20.464], [-1.421, -19.877, 20.464], [-5.324, -22.4, 20.464], [-4.933, -9.784, 20.464], [-6.494, -24.923, 20.464], [-3.372, -12.307, 20.464], [-5.714, -17.354, 20.464], [-1.811, -14.831, 20.464], [-4.153, -19.877, 20.464], [-2.592, -22.4, 20.464], [-3.464, -10.601, 22.772], [-5.026, -8.078, 22.772], [-1.903, -13.124, 22.772], [-4.245, -18.17, 22.772], [-5.806, -15.647, 22.772], [-2.684, -20.693, 22.772], [-6.587, -23.217, 22.772], [-2.294, -8.078, 22.772], [-3.855, -23.216, 22.772], [-6.196, -10.601, 22.772], [-3.074, -15.647, 22.772], [-4.635, -13.124, 22.772], [-1.513, -18.17, 22.772], [-5.416, -20.693, 22.772]]}, "notes_on_the_results": {"warnings": ["The first layer has been pulled out of shape. For 1 of its 7 Ti, the nearest atom of the film's other layers is 3.78 Å away, against 2.75 Å as it was laid. Parting the film just behind that layer wasn't calculated.", "The ceramic's top, from which the height is taken, is at its highest Al, and 0.37 Å above the bare face's. Of the atoms in its outer 1 Å, 4 of 4 Al have risen by 0.32 to 0.39 Å, 2 of 16 O have risen by 0.11 to 0.16 Å, 2 of 16 O have sunk by 0.11 to 0.12 Å and 2 of 4 Be have sunk by 0.12 to 0.14 Å. The rest have kept their heights within 0.1 Å."]}, "run_times": ["search of a film's placings with PET-MAD (168 atoms): 144 s on 16 vCPUs (AMD EPYC).", "r²SCAN+rVV10 relaxation of a slab, 5 runs (56 to 168 atoms): 63 to 410 s each on 16 vCPUs (AMD EPYC).", "r²SCAN+rVV10 levels of a slab (168 atoms): 79 s on 16 vCPUs (AMD EPYC)."]}